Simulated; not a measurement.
{"formula": "YFe4B", "space_group": "P6/mmm", "property": "Bader charges", "method": {"name": "r²SCAN, with Bader's analysis of the density", "program": "our DFT code", "known_error": "In our tests on over 100 crystals, our DFT code's and VASP's mean charges of an element differed by 0.01 e in the median, and by about 0.3 e at most, in perchlorates, where our DFT code's match a calculation with all the electrons."}, "notes": ["Sites are numbered by element in the order of the structure's list, and are given only where an element's atoms differ by 0.05 e or more.", "A Bader charge is not an oxidation state: in a salt it's usually smaller, and in an alloy it also counts how the atoms share the space.", "Our own script averages the atoms' charges, and gives any maximum of the density on a bond between two like atoms of a non-metal or metalloid to those atoms.", "Electrons between the atoms, as in an electride, count as an atom's unless the density has a maximum there.", "The remaining notes are on the crystal's structure and ground state.", "r²SCAN puts the magnetic metals Cr, Fe and Co too low in energy beside many of their compounds, so one that has been made can seem unstable, most of all where that element is among its competing phases.", "r²SCAN can give a metal moments that are too large, or that the real one lacks, and can choose the wrong order."], "values": {"mean_charges_e": {"Y": 1.63, "Fe": -0.19, "B": -0.88}, "charges_of_unlike_sites_e": {"Fe1": -0.27, "Fe2": -0.16}, "mean_basin_volumes_Å3": {"Y": 14.3, "Fe": 13.6, "B": 9.9}}, "structure": {"cell": {"a": 5.077, "c": 7.054}, "sites": [["Y", "1a", 0, 0, 0], ["Y", "1b", 0, 0, 0.5], ["Fe", "2c", "1/3", "2/3", 0], ["Fe", "6i", 0.5, 0, 0.2852], ["B", "2d", "1/3", "2/3", 0.5]], "relaxed_in": "r²SCAN", "starting_structure": "a calculated one from the Open Quantum Materials Database"}, "ground_state": {"method": "r²SCAN", "program": "our DFT code", "energy_above_hull_meV_per_atom": 22, "magnetic_order": "ferromagnetic"}, "run_times": {"this_property": ["Our DFT code, r²SCAN single point with Bader charges (12 atoms, 800 k-points, spin-polarised): 30 s on 16 vCPUs (AMD EPYC)."]}}